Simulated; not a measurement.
{"formula": "Rb3Ca2CdF9", "space_group": "P-3m1", "property": "spin–orbit splittings at the band edges", "method": {"name": "r²SCAN with spin–orbit coupling", "program": "dft", "known_error": "In our tests on 11 semiconductors with no atom heavier than tellurium, r²SCAN's split-off energies were typically 5% under the measured ones (in Carrier and Wei, arXiv:cond-mat/0403409), while its gaps are usually too narrow, and its spin splittings have had only one test against measurement (Sakano et al., arXiv:1205.3005)."}, "notes": ["The bands, and so the gap, were made self-consistent with spin–orbit coupling, with no atom moved.", "The crystal has an inversion, which with time reversal keeps every level twofold, so no band's spins are split.", "The remaining notes are on the crystal's structure and ground state.", "The gap of a halide in r²SCAN is typically 25 to 35% too narrow, by our tests."], "values": {"r²SCAN_gap_without_the_coupling_eV": 6.2, "r²SCAN_gap_with_the_coupling_eV": 6.19, "valence_top_at": "A", "conduction_bottom_at": "Γ", "valence_spin_splitting_meV": 0, "valence_spin_splitting_coefficient_α_eV_Å": 0, "conduction_spin_splitting_meV": 0, "conduction_spin_splitting_coefficient_α_eV_Å": 0}, "structure": {"cell": {"a": 6.274, "c": 7.688}, "sites": [["Rb", "1a", 0, 0, 0], ["Rb", "2d", "1/3", "2/3", 0.3378], ["Ca", "2d", "1/3", "2/3", 0.8337], ["Cd", "1b", 0, 0, 0.5], ["F", "3e", 0.5, 0, 0], ["F", "6i", 0.1666, 0.8334, 0.6659]], "relaxed_in": "r²SCAN", "starting_structure": "a calculated one from the Alexandria database"}, "ground_state": {"method": "r²SCAN", "program": "dft", "energy_above_hull_meV_per_atom": 0, "magnetic_order": "none"}, "notes_on_the_results": {"notes": ["Without the coupling, neither edge is a threefold level that lies clear of the other bands, so no split-off energy is given."]}, "run_times": {"this_property": ["r²SCAN+SOC single point with band energies (15 atoms, 36 k-points, with a search for the band edges over many further k-points): 22 s on 16 vCPUs (Intel Xeon)."]}}